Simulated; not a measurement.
{"material": "amorphous Si₃N₄", "defect": "Sn in place of Si", "method": "These results are calculated by density functional theory, in the hybrid HSE06 unless a key names another functional. The film is modelled by 6 periodic cells, with no surface, which were chosen from 32 for a low energy, a wide gap and few dangling bonds. First learned NEP potentials quenched them from the melt at about 20 K/ps and a chosen density, with springs against gas molecules, and the learned PET-MAD-S 1.6 annealed those. r²SCAN then aged each by keeping whichever of over 100 local disturbances lowered it, and r²SCAN+rVV10 relaxed it to zero stress. Plain r²SCAN then relaxed its atoms once more. Each site is a random Si atom of a cell. The film only relaxes about the defect, and isn't melted or annealed with it, so an impurity that was there during growth may be bonded otherwise. Our plane-wave PAW DFT code relaxed each charge at fixed volume and spin, first in r²SCAN (500 eV) from distorted starts and from the neighbouring charges' structures, and then in HSE06 (450 eV) from the best of those, at Γ. Spin–orbit coupling and zero-point motion are left out. Charged cells have Kumagai and Oba's correction, and vertical levels that of Gake et al., both in our own code, with the film's dielectric constants from perturbation theory in r²SCAN, at Γ in one to three of its cells.", "known_error": "In our tests, mostly on vacancies, H and main-group guests in oxides and nitrides, a site's thermodynamic level in HSE06 moved by 0.05 eV in VASP at the same structures (root mean square), by 0.2 in a cell four times as large, and by 0.2 with 60% more starts, which moved a mean of six sites by 0.1. Most hardly moved, and a few by 1 eV or more. Those starts moved HSE06's vertical levels by 0.4 eV, and formation energies in both HSE06 and r²SCAN by 0.2, apart from two sites in Si₃N₄. Where we compared them, HSE06's gaps of such cells lay from about 1.5 eV under measured ones (SiO₂ and AlN) to about 1 over (Nb₂O₅), so whether a level near an edge is in a real film's gap isn't settled.", "check_against_measurements": "We found no measured level of an identified defect in an amorphous nitride. In HSE06, eleven vertical levels in amorphous oxides were 0.9 eV from measured absorption, photoemission and detrapping energies (root mean square), which misses our bar of 0.6, though an absorption also has the attraction that these leave out. The error in a change was 1.2 eV, against 2.1 for predicting none. HSE06's thermodynamic levels in two silicate glasses failed against redox potentials in melts: under 80% of pairs were in order, and changes were worse than predicting none. A melt compensates each charge and these cells don't, and the errors follow the defect's charge, by about 1 eV for each unit.", "definitions": "A level is the Fermi level at which two relaxed charges are equal in energy, whatever barrier lies between them. A vertical level keeps the atoms of its first charge, and has no attraction between electron and hole. Each method's edges are its own highest filled and lowest empty levels of the same cell with nothing added. They can be tail states, and they and the film's own traps can lie on the miscoordinated atoms that a fast quench leaves. U is the level at which a charge gains an electron less that at which it loses one. It is given only at sites where every carrier is on or beside the defect, and the spin on the Sn changes in both steps with no bond between anions made or broken, so its mean needn't be the difference of the mean levels. A carrier counts as spread if under about half of it lies in a sphere of 15 atoms' volume. So small a cell can't hold a shallow, hydrogen-like state. A state with no unpaired electron is spin-restricted. Each method has its own state of each charge, which is the lowest that it found, except that one with a spread carrier has to be 0.7 eV lower to count, and one with a carrier trapped elsewhere 0.5 eV. Charges that weren't tried can be lower, as the film itself can trap further carriers. A bond is any contact within 0.45 Å of the covalent radii's sum that no third atom bridges at over 80°. Formation energies have the Fermi level at the method's own valence edge, and exchange atoms with grey Sn and Si. They leave out what the glass itself gained, where undoing the defect shows a gain. If the Sn held all the change, its formal valence would be the charge plus 4. An atom's spin or share is that in its Voronoi cell.", "charges_tried": ["+1", "0", "−1", "−2"], "site": "6 of 6", "place_angstrom": [8.01, 6.3, 3.68], "bonds_of_the_Si_that_was_there_in_r2scan": "N at 1.72, N at 1.73, N at 1.74, N at 1.75 Å", "the_host_cells_atoms_by_number_of_bonds_in_r2scan": {"N": {"2": 1, "3": 60, "4": 3}, "Si": {"4": 46, "5": 2}}, "structure_before_relaxing_made_from_the_r2scan_host": {"lattice_angstrom": [[10.866, -0.088, 0.295], [-0.088, 10.494, 0.04], [0.295, 0.04, 10.724]], "positions_angstrom": {"N1": [0.56, 8.47, 8.02], "N2": [6.77, 1.31, 4.65], "N3": [5.46, 4.02, 6.15], "N4": [11.08, 0.32, 6.67], "N5": [6.6, 5.44, 7.87], "N6": [0.58, 2.93, 6.94], "N7": [1.44, 10.17, 0.39], "N8": [7.88, 6.0, 10.3], "N9": [8.5, 2.17, 2.71], "N10": [9.16, 0.1, 4.57], "N11": [7.4, 5.54, 5.11], "N12": [8.8, 4.0, 6.97], "N13": [10.14, 1.67, 0.5], "N14": [2.56, 9.46, 6.2], "N15": [0.53, 8.18, 5.36], "N16": [10.78, 8.97, 2.85], "N17": [2.85, 3.93, 5.92], "N18": [7.27, 5.29, 2.46], "N19": [3.77, 9.6, 8.88], "N20": [6.74, 8.08, 8.52], "N21": [9.9, 2.83, 4.82], "N22": [2.49, 5.02, 10.79], "N23": [3.82, 8.86, 0.98], "N24": [2.73, 0.16, 2.77], "N25": [8.17, 10.1, 2.03], "N26": [4.64, 6.51, 2.17], "N27": [5.17, 9.72, 3.69], "N28": [9.37, 2.07, 8.68], "N29": [5.74, 4.02, 1.01], "N30": [5.74, 1.39, 2.04], "N31": [5.2, 10.49, 7.02], "N32": [3.22, 2.82, 1.86], "N33": [2.08, 2.42, 10.16], "N34": [2.97, 1.57, 7.5], "N35": [4.16, 4.04, 8.75], "N36": [0.48, 3.46, 2.01], "N37": [10.99, 0.88, 2.86], "N38": [0.36, 0.39, 8.91], "N39": [8.87, 3.8, 0.54], "N40": [10.94, 6.4, 10.22], "N41": [3.0, 8.14, 3.52], "N42": [2.31, 6.0, 8.01], "N43": [2.71, 6.46, 5.18], "N44": [4.73, 4.79, 3.91], "N45": [5.19, 7.09, 4.96], "N46": [8.89, 6.88, 6.83], "N47": [2.33, 7.55, 10.11], "N48": [9.02, 7.32, 1.6], "N49": [9.65, 6.61, 4.09], "N50": [7.03, 9.1, 5.88], "N51": [7.68, 1.71, 10.8], "N52": [6.64, 2.66, 8.36], "N53": [9.05, 9.47, 7.54], "N54": [0.88, 6.53, 1.98], "N55": [0.31, 5.39, 5.89], "N56": [9.08, 8.6, 9.98], "N57": [6.46, 8.27, 0.68], "N58": [6.57, 10.36, 9.38], "N59": [4.82, 1.87, 10.21], "N60": [4.96, 6.52, 9.99], "N61": [7.26, 7.85, 3.43], "N62": [4.25, 1.96, 4.33], "N63": [1.7, 2.18, 4.42], "N64": [8.2, 1.24, 6.52], "Si65": [0.89, 9.34, 6.56], "Si66": [2.95, 9.13, 10.43], "Si67": [10.32, 6.74, 5.67], "Si68": [1.88, 3.47, 0.88], "Si69": [6.73, 0.32, 6.06], "Si70": [2.07, 5.41, 6.33], "Si71": [3.76, 9.37, 2.68], "Si72": [5.75, 5.49, 5.22], "Si73": [10.85, 1.45, 8.01], "Si74": [4.27, 3.53, 5.05], "Si75": [6.41, 1.53, 9.67], "Si76": [9.79, 2.87, 1.7], "Si77": [5.62, 3.99, 7.84], "Si78": [1.17, 6.35, 0.41], "Si79": [3.48, 2.45, 9.13], "Si80": [1.11, 10.22, 2.11], "Si81": [9.62, 10.22, 3.07], "Si82": [3.46, 5.54, 9.41], "Si83": [9.39, 6.96, 10.65], "Si84": [1.24, 7.14, 8.8], "Si85": [5.44, 9.52, 8.44], "Si86": [6.53, 6.42, 9.26], "Si87": [8.48, 1.75, 4.43], "Si88": [5.54, 5.07, 2.37], "Si89": [2.92, 1.78, 3.28], "Si90": [7.44, 4.7, 0.83], "Si91": [7.69, 8.43, 1.91], "Si92": [6.12, 8.46, 4.52], "Si93": [4.84, 7.47, 0.77], "Si94": [11.19, 2.34, 3.77], "Si95": [7.95, 5.44, 6.74], "Si96": [9.18, 2.37, 10.31], "Si97": [10.43, 7.3, 2.68], "Si98": [4.79, 2.54, 1.08], "Si99": [10.35, 3.78, 6.24], "Si100": [3.87, 6.66, 3.83], "Si101": [8.17, 2.56, 7.61], "Si102": [7.41, 8.99, 9.97], "Si103": [7.93, 8.29, 7.11], "Si104": [7.45, 1.14, 1.7], "Si105": [10.16, 9.35, 8.9], "Si106": [2.25, 8.09, 5.03], "Si107": [3.48, 10.44, 7.3], "Si108": [5.49, 0.96, 3.66], "Si109": [2.04, 2.47, 6.17], "Si110": [0.99, 1.05, 10.33], "Si111": [9.46, 0.06, 6.2], "Sn112": [8.01, 6.3, 3.68]}}, "gap_in_hse06_ev": 3.91, "gap_in_r2scan_ev": 3.02, "levels": [{"charges": "+1/0", "above_valence_edge_in_hse06_ev": 0.28, "below_conduction_edge_in_hse06_ev": 3.63, "above_valence_edge_in_r2scan_ev": -0.21, "notes_on_hse06": ["Here a carrier lies mainly on the film's atoms beyond the defect's first neighbours at charge +1, in a trap that the film has anyway or that the defect made."]}, {"charges": "0/−1", "above_valence_edge_in_hse06_ev": 3.01, "below_conduction_edge_in_hse06_ev": 0.91, "above_valence_edge_in_r2scan_ev": 2.29, "notes_on_hse06": ["Here a carrier lies mainly on the film's atoms beyond the defect's first neighbours at charge −1, in a trap that the film has anyway or that the defect made."]}, {"charges": "−1/−2", "above_valence_edge_in_hse06_ev": 2.95, "below_conduction_edge_in_hse06_ev": 0.97, "above_valence_edge_in_r2scan_ev": 2.21, "notes_on_hse06": ["Here a carrier lies mainly on the film's atoms beyond the defect's first neighbours at charge −1, in a trap that the film has anyway or that the defect made."]}, {"charges": "0/−2", "above_valence_edge_in_hse06_ev": 2.98, "below_conduction_edge_in_hse06_ev": 0.94, "above_valence_edge_in_r2scan_ev": 2.25}], "vertical_levels": [{"from_charge": "−2", "to_charge": "−1", "above_valence_edge_in_hse06_ev": 1.07, "below_conduction_edge_in_hse06_ev": 2.85}], "states_in_hse06": [{"charge": "+1", "unpaired_electrons": 1, "carriers": "some trapped elsewhere in the film", "lowest_of_the_charges_tried_at_fermi_levels": "below 0.28 eV", "formation_energy_in_r2scan_ev": 4.6, "correction_included_in_hse06_ev": 0.39, "bonds_of_the_added_Sn": "N at 1.94, N at 1.96, N at 1.98, N at 2.01, N at 2.44 Å", "atoms_with_most_spin": [{"atom": "N54", "spin": 0.76, "from_the_added_atom_angstrom": 4.0, "bonds": "Si at 1.67, Si at 1.69 Å"}], "unpaired_electrons_tried_in_either_method": [1], "starts": {"HSE06": 3, "r²SCAN": 14}, "largest_force_ev_per_angstrom": 0.01, "relaxed_positions_of_atoms_that_moved_over_0.15_angstrom": {"N11": [7.4, 5.31, 5.21], "N18": [7.12, 5.08, 2.32], "N29": [5.58, 3.98, 0.87], "N49": [9.95, 6.63, 4.11], "N54": [0.98, 6.67, 1.96], "N61": [7.26, 8.0, 3.4], "Si88": [5.42, 5.0, 2.29], "Si90": [7.34, 4.6, 0.71], "Sn112": [8.11, 6.19, 3.58]}}, {"charge": "0", "unpaired_electrons": 0, "lowest_of_the_charges_tried_at_fermi_levels": "above 0.28 eV and below 2.98 eV", "formation_energy_in_r2scan_ev": 4.39, "bonds_of_the_added_Sn": "N at 1.95, N at 1.95, N at 2.00, N at 2.01, N at 2.40 Å", "unpaired_electrons_tried_in_either_method": [0], "starts": {"HSE06": 1, "r²SCAN": 7}, "largest_force_ev_per_angstrom": 0.013, "relaxed_positions_of_atoms_that_moved_over_0.15_angstrom": {"N11": [7.4, 5.32, 5.21], "N18": [7.13, 5.08, 2.33], "N29": [5.59, 3.98, 0.87], "N49": [9.91, 6.69, 4.15], "N61": [7.23, 7.99, 3.38], "Si88": [5.43, 5.0, 2.29], "Si90": [7.35, 4.61, 0.71], "Sn112": [8.13, 6.2, 3.57]}}, {"charge": "−1", "unpaired_electrons": 1, "carriers": "some trapped elsewhere in the film", "formation_energy_in_r2scan_ev": 6.67, "correction_included_in_hse06_ev": 0.06, "bonds_of_the_added_Sn": "N at 1.94, N at 1.95, N at 2.00, N at 2.01, N at 2.39 Å", "atoms_with_most_spin": [{"atom": "Si85", "spin": 0.56, "from_the_added_atom_angstrom": 6.4, "bonds": "N at 1.75, N at 1.78, N at 1.80 Å"}, {"atom": "N20", "spin": 0.13, "from_the_added_atom_angstrom": 5.4, "bonds": "Si at 1.72, Si at 1.73, Si at 1.74 Å"}, {"atom": "N19", "spin": 0.11, "from_the_added_atom_angstrom": 7.9, "bonds": "Si at 1.77, Si at 1.77, Si at 1.78 Å"}], "other_minima": [{"uncorrected_energy_over_this_in_hse06_ev": 0.65, "unpaired_electrons": 1, "carriers": "on or beside the defect"}], "unpaired_electrons_tried_in_either_method": [1], "starts": {"HSE06": 3, "r²SCAN": 12}, "largest_force_ev_per_angstrom": 0.044, "relaxed_positions_of_atoms_that_moved_over_0.15_angstrom": {"N11": [7.4, 5.31, 5.21], "N18": [7.14, 5.06, 2.35], "N19": [3.63, 9.83, 8.91], "N20": [7.06, 7.87, 8.57], "N29": [5.61, 3.97, 0.88], "N31": [5.14, 10.63, 7.01], "N49": [9.95, 6.64, 4.12], "N54": [1.02, 6.64, 1.95], "N58": [6.51, 10.24, 9.28], "N61": [7.26, 8.01, 3.41], "Si85": [5.27, 9.44, 8.35], "Si88": [5.44, 5.01, 2.28], "Si90": [7.37, 4.58, 0.74], "Si97": [10.56, 7.36, 2.7], "Sn112": [8.13, 6.21, 3.58]}}, {"charge": "−2", "unpaired_electrons": 0, "carriers": "on or beside the defect", "lowest_of_the_charges_tried_at_fermi_levels": "above 2.98 eV", "formation_energy_in_r2scan_ev": 8.89, "correction_included_in_hse06_ev": 0.48, "bonds_of_the_added_Sn": "N at 2.05, N at 2.05, N at 2.10, Si at 2.72 Å", "other_minima": [{"uncorrected_energy_over_this_in_hse06_ev": 0.8, "unpaired_electrons": 2, "carriers": "some away from the defect"}], "unpaired_electrons_tried_in_either_method": [0, 2], "starts": {"HSE06": 2, "r²SCAN": 21}, "largest_force_ev_per_angstrom": 0.025, "relaxed_positions_of_atoms_that_moved_over_0.15_angstrom": {"N11": [7.52, 5.19, 5.09], "N13": [10.15, 1.83, 0.57], "N18": [7.05, 5.37, 2.21], "N26": [4.49, 6.49, 2.12], "N29": [5.57, 4.0, 0.85], "N39": [8.74, 3.85, 0.46], "N45": [5.31, 7.03, 4.89], "N49": [9.83, 6.71, 4.14], "N61": [7.38, 7.98, 3.47], "Si72": [5.89, 5.42, 5.06], "Si76": [9.67, 3.16, 1.79], "Si88": [5.41, 5.06, 2.24], "Si90": [7.27, 4.71, 0.66], "Sn112": [8.73, 5.16, 3.37]}}]}